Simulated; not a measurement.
{"formula": "SrCaMgBr6", "space_group": "P-31c", "property": "relaxed structure and formation energy", "method": {"name": "r²SCAN+rVV10", "program": "dft"}, "notes": ["A learned potential took the relaxation's first steps, and DFT finished it. No distortion of lower symmetry was looked for, except any that an order of spins or orbitals brings, so the crystal may be unstable against one.", "The hull is built from a list of measured and predicted phases of these elements, in the same method. Most of those were relaxed by a learned potential and then loosely by DFT, which in a few left the potential's cell as it was.", "Our list of phases has no other structure of this formula, so none was compared.", "The gap of a halide in r²SCAN+rVV10 is typically 25 to 35% too narrow, by our tests."], "values": {"formation_energy_eV_per_atom": -2.113, "energy_above_hull_meV_per_atom": 31, "cohesive_energy_eV_per_atom": 3.76, "band_gap_eV": 5.03, "gap_is_direct": true, "least_direct_gap_eV": 5.03, "density_g_per_cm3": 3.68, "volume_Å3_per_atom": 31.63, "magnetic_order": "none", "dimensions_of_bonding": 3, "is_polar": false, "nearest_neighbours_Å": {"Mg–Br": 2.68, "Ca–Br": 2.87, "Sr–Br": 3.05}, "neighbours": {"Sr": "6 Br at 3.05 Å [SrBr₆ octahedron]", "Ca": "6 Br at 2.87 Å [CaBr₆ octahedron, angles 81 to 93°]", "Mg": "6 Br at 2.68 Å [MgBr₆ octahedron]", "Br": "1 Mg at 2.68 Å, 1 Ca at 2.87 Å and 1 Sr at 3.05 Å"}, "lowest_mixture_of_other_formulas": [{"formula": "Sr2MgBr6", "space_group": "P2_1/c", "share_of_atoms": 0.5, "formation_energy_eV_per_atom": -2.186, "structure_is_from": "Alexandria"}, {"formula": "CaBr2", "space_group": "R-3m", "share_of_atoms": 0.333, "formation_energy_eV_per_atom": -2.298, "structure_is_from": "Alexandria"}, {"formula": "MgBr2", "space_group": "P-3m1", "share_of_atoms": 0.167, "formation_energy_eV_per_atom": -1.71, "structure_is_from": "the Materials Project"}], "energy_above_that_mixture_meV_per_atom": 31}, "structure": {"cell": {"a": 7.107, "c": 13.015}, "sites": [["Sr", "2b", 0, 0, 0], ["Ca", "2c", "1/3", "2/3", 0.25], ["Mg", "2d", "2/3", "1/3", 0.25], ["Br", "12i", 0.0209, 0.3662, 0.6303]], "relaxed_in": "r²SCAN+rVV10", "before_relaxation": {"source": "a calculated one from the Alexandria database", "space_group": "P-31c", "cell": {"a": 7.214, "c": 13.261}, "sites": [["Sr", "2b", 0, 0, 0], ["Ca", "2c", "1/3", "2/3", 0.25], ["Mg", "2d", "2/3", "1/3", 0.25], ["Br", "12i", 0.021, 0.3655, 0.6318]]}}, "notes_on_the_results": {"notes": ["Through its 6 Br, Sr shares corners with 6 Ca and 6 Mg. Through its 6 Br, Ca shares edges with 3 Mg, and corners with 6 Sr. Through its 6 Br, Mg shares edges with 3 Ca, and corners with 6 Sr.", "The formation energy is relative to fcc Sr (ferromagnetic in r²SCAN+rVV10, unlike the real metal; the moments lower that metal by about 8 meV per Sr atom), fcc Ca, hcp Mg and solid Br₂.", "The CaBr₂ in the mixture lies 7 meV per atom below a measured form, which is in space group Pnnm (COD 4031227).", "No moments survive from a start with parallel spins.", "The band gap is direct, at Γ."], "on_the_method": {"known_error": "On compounds with a large volume per atom in our tests, it missed measured formation enthalpies by 0.06 eV per atom and volumes by 1.7% on average. Its competing phases and elements may have used any of our builds. Put on one zero, their energies agreed within 0.13 meV per atom in nine of ten, but about one magnetic run in fifty ended in another state."}}, "run_times": {"relaxation_and_ground_state": ["The learned potential PET-MAD, first guess at the structure, which DFT may not use (18 atoms): 9 s on 4 vCPUs (AMD EPYC).", "r²SCAN+rVV10 single point, 2 runs (18 atoms): 11 s (75 k-points) and 12 s (32 k-points, spin-polarised) on 16 vCPUs (Intel Xeon).", "r²SCAN+rVV10 relaxation (18 atoms, 32 k-points, 5 steps): 9 s on 16 vCPUs (Intel Xeon).", "r²SCAN+rVV10 single point with band energies (18 atoms, 32 k-points, bands at 24 k-points): 7 s on 16 vCPUs (Intel Xeon).", "r²SCAN+rVV10 single point with band energies (18 atoms, 32 k-points, bands at 4 k-points): 15 s on 4 vCPUs (Intel Xeon).", "Together these used 12 vCPU-minutes."]}}